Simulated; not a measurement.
{"formula": "BaLa4Cu4FeO13", "space_group": "P4/m", "property": "magnetic ground state among collinear orders", "method": {"name": "r²SCAN", "program": "dft", "known_error": "On oxides and halides that come out as metals without a U in our tests, it told rightly whether a magnet has a net moment or is an antiferromagnet in 25 of 44, and gave moments to 32 of 38 that have no magnetic order. Its competing phases and elements may have used any of our builds. Put on one zero, their energies agreed within 0.13 meV per atom in nine of ten, but about one magnetic run in fifty ended in another state."}, "notes": ["The moments are spins alone, and a site's is that within a sphere whose radius is about 0.4 of its atom's shortest bond.", "A label such as O4 counts that element's sites, in the structure's order.", "Plain r²SCAN's moments in the antiferromagnetic metals that we tested were about right where the measured ones are large, but 1 to 2 μB too high where those are about 2 μB or less. Plain r²SCAN also gives moments, small or large, to many metals that have no magnetic order.", "Without a U, r²SCAN can turn an insulating oxide or halide with moments into a metal."], "caution": "Some of these results are doubtful; see the notes after them.", "structure": {"cell": {"a": 8.592, "c": 3.913}, "sites": [["Ba", "1a", 0, 0, 0], ["La", "4j", 0.2119, 0.3745, 0], ["Cu", "4k", 0.0888, 0.669, 0.5], ["Fe", "1d", 0.5, 0.5, 0.5], ["O", "1c", 0.5, 0.5, 0], ["O", "4j", 0.0883, 0.6578, 0], ["O", "4k", 0.1062, 0.234, 0.5], ["O", "4k", 0.2783, 0.558, 0.5]], "relaxed_in": "r²SCAN", "starting_structure": "a calculated one from the Open Quantum Materials Database"}, "values": {"magnetic_order": "antiferromagnetic", "kind_of_order_is_decided_in_this_method": true, "net_moment_μB_per_formula_unit": 0.0, "site_moments_μB": {"Cu": [0.22, -0.22], "Fe": [3.66, -3.66], "O4": [0.06, -0.06]}, "list_of_orders": [{"order": "the ground state's order (spins opposed in all of the Fe–Fe pairs at 3.92 Å and all at 8.59 Å)", "energy_meV_per_magnetic_atom": -109}, {"order": "spins opposed in all of the Fe–Fe pairs at 3.92 Å and none at 8.59 Å", "energy_meV_per_magnetic_atom": -93}, {"order": "parallel spins", "energy_meV_per_magnetic_atom": 0}, {"order": "spins opposed in none of the Fe–Fe pairs at 3.92 Å and all at 8.59 Å", "energy_meV_per_magnetic_atom": 5.7}]}, "ground_state": {"method": "r²SCAN", "program": "dft", "energy_above_hull_meV_per_atom": 0}, "notes_on_the_results": {"notes": ["By their coarse meshes of k-points, the list's energies can be several meV off.", "Spins are opposed in all of the Fe–Fe pairs at 3.91 Å. The spins form alternating (111) layers, 3.3 Å apart. The pairs that O bridges at over 140° are Cu–O–Fe at 3.82 Å (164°), all opposed; Cu–O–Cu at 3.91 Å (174°) and 4.16 Å (174°), all opposed; and Fe–O–Fe at 3.91 Å (180°), all opposed.", "This is the lowest state found from 17 collinear starts. The list's distances and energies, per Fe, are from rougher runs with fewer k-points, on the structure relaxed from parallel spins. With the two compared states relaxed and with the full k-points, this state lies 106 meV per Fe below parallel spins. The list leaves out the state without moments, which lies at +1631.", "The ground state's Fermi level lies about 0.3 eV below a gap of about 0.5 eV, with 2 holes between them for every 46 atoms."]}}